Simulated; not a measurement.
{"formula": "CuRhO3", "space_group": "Cmmm", "property": "Bader charges", "method": {"name": "r²SCAN+U (U = 3 eV on Cu), with Bader's analysis of the density", "program": "our DFT code", "known_error": "In our tests on over 100 crystals, our DFT code's and VASP's mean charges of an element differed by 0.01 e in the median, and by about 0.3 e at most, in perchlorates, where our DFT code's match a calculation with all the electrons."}, "notes": ["Sites are numbered by element in the order of the structure's list, and are given only where an element's atoms differ by 0.05 e or more.", "A Bader charge is not an oxidation state: in a salt it's usually smaller, and in an alloy it also counts how the atoms share the space.", "Our own script averages the atoms' charges, and gives any maximum of the density on a bond between two like atoms of a non-metal or metalloid to those atoms.", "Electrons between the atoms, as in an electride, count as an atom's unless the density has a maximum there.", "The remaining notes are on the crystal's structure and ground state.", "r²SCAN+U can choose the wrong magnetic order, or give one to a crystal that really has none."], "caution": "The crystal's structure or ground state is in some doubt; see the notes after the results.", "values": {"mean_charges_e": {"Cu": 1.21, "Rh": 1.6, "O": -0.93}, "charges_of_unlike_sites_e": {"Cu1": 1.24, "Cu2": 1.17, "O1": -0.97, "O2": -0.92}, "mean_basin_volumes_Å3": {"Cu": 9.9, "Rh": 11.2, "O": 10.3}}, "structure": {"cell": {"a": 7.063, "b": 9.673, "c": 3.053}, "sites": [["Cu", "2a", 0, 0, 0], ["Cu", "2b", 0.5, 0, 0], ["Rh", "4f", 0.25, 0.25, 0.5], ["O", "4j", 0, 0.1423, 0.5], ["O", "8p", 0.1889, 0.3697, 0]], "relaxed_in": "r²SCAN+U (U = 3 eV on Cu)", "starting_structure": "a calculated one from the Alexandria database"}, "ground_state": {"method": "r²SCAN+U", "program": "our DFT code", "energy_above_hull_meV_per_atom": 70, "magnetic_order": "ferrimagnetic", "kind_of_order_is_decided_in_this_method": false}, "notes_on_the_results": {"notes": ["The remaining notes are on the crystal's structure and ground state.", "The crystal comes out as a metal with its U, which suits insulators: a U favours moments, and an order of charges or orbitals that would open a gap can be missed."]}, "run_times": {"this_property": ["Our DFT code, r²SCAN+U single point with Bader charges (10 atoms, 784 k-points, spin-polarised): 42 s on 16 vCPUs (AMD EPYC)."]}}